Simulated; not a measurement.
{"formula": "SrSeO3", "space_group": "P2_1/c", "property": "point defect", "of": {"defect": "interstitial O"}, "method": {"name": "HSE06 supercell at one k-point, with the atoms held where r²SCAN+rVV10 left them after a search in PBEsol, and corrected for its size", "program": "VASP 6.6.1, with our DFT code for the band gap and the permittivities, and pydefect 0.10.1 for the correction"}, "notes": ["Charges from 0 to −2 were calculated, in a supercell of 80 atoms whose images lie 11.4 Å apart. There, at one mean-value k-point, away from Γ, VASP relaxed nine defect structures with PBEsol, and then, with r²SCAN+rVV10, the best at each charge that the defect held. A relaxation stops, often at its first step in the second functional, once it is predicted to gain under 4 meV more in the first or 8 meV in the second, and that gain is counted. One that runs out of steps may have up to 50 meV left. The size correction (after Kumagai and Oba) uses a static permittivity of 9.1 to 16.7 by axis.", "Only its likeliest places were calculated, so a lower one may have been missed. Only the nearest neighbours are listed, so longer bonds may be left out.", "The remaining notes are on the crystal's structure and ground state.", "The gap in r²SCAN+rVV10 is typically 20 to 30% too narrow, by our tests."], "caution": "Some of these results are doubtful; see the notes after them.", "structure": {"cell": {"a": 5.706, "b": 6.486, "c": 8.132, "beta": 95.38}, "sites": [["Sr", "4e", 0.1454, 0.215, 0.1746], ["Se", "4e", 0.3424, 0.6927, 0.0823], ["O", "4e", 0.0966, 0.6584, 0.5973], ["O", "4e", 0.3539, -0.0628, 0.7657], ["O", "4e", 0.2296, 0.5087, 0.9479]], "relaxed_in": "r²SCAN+rVV10", "starting_structure": "a calculated one from the Alexandria database"}, "values": {"host_band_gap_eV": 5.89, "stable_charges": [0, -2], "further_charges_may_be_stable": true, "transition_levels": [{"charges": "0/-2", "above_valence_band_eV": 3.56, "below_conduction_band_eV": 2.33}]}, "ground_state": {"method": "r²SCAN+rVV10", "program": "our DFT code", "energy_above_hull_meV_per_atom": 71, "magnetic_order": "none"}, "notes_on_the_results": {"notes": ["VASP then ran HSE06 on four of the defect's structures and on the perfect cell, with the atoms held. Those are the states that were stable in r²SCAN or might become so, and the hybrid hasn't tested any other charge. The valence-band top is the perfect cell's highest level, moved by r²SCAN's step from its k-point to the true top, and the gap of 5.9 eV is HSE06's by our DFT code.", "As the Fermi level rises through the gap, the defect's charge goes from 0 to −2. (0/−2) lies 3.56 eV above the valence-band top and 2.33 eV below the conduction-band bottom. It takes more than one electron at once (negative U), and there the charge −1 lies 0.54 eV higher. No positive state was found to be stable in the gap.", "Counting from the valence-band top, the study from r²SCAN+rVV10's energies, in the same gap, has (0/−2) at 3.44 eV.", "At a charge of −2, it has 1 Se at 1.70 Å and 1 Sr at 2.47 Å, and 2 O atoms have moved 0.9 Å away from it. At a charge of 0, it has 1 Se at 1.63 Å.", "At a charge of 0, HSE06 leaves a force of 0.9 eV/Å, net of any in the perfect cell, on an atom, so that state might gain up to some tenths of an eV by relaxing.", "No run was made at a positive charge, since the search stops where PBEsol shows no level of the defect's own for more holes, so such a state isn't ruled out.", "HSE06 often makes so wide a gap too narrow, by a few tenths of an eV or, in the widest, by over 2 eV, so levels may lie further from one edge or both than is given, and one just inside the true gap may be missed.", "The remaining notes are on the crystal's structure and ground state.", "The crystal's relaxation moved far from the starting structure.", "The crystal's strongest bonds, judged by their lengths, formed layers before its relaxation, and now form a three-dimensional network.", "The crystal lies 71 meV per atom above another structure of this formula, a measured one (COD 2213989) in space group P2_1/m."], "on_the_method": {"known_error": "This sort of defect wasn't checked systematically, but donors' levels deeper than 0.1 eV were 0.3 eV from measured ones on average, and anion vacancies' 0.5 eV."}}, "run_times": {"this_property": ["Our DFT code, r²SCAN single point (20 atoms, 36 k-points): 25 s on 4 vCPUs (Intel Xeon).", "Our DFT code, r²SCAN single point (20 atoms, 126 k-points): 17 s on 16 vCPUs (Intel Xeon).", "Our DFT code, r²SCAN single point with band energies (20 atoms, 36 k-points, bands at 94 k-points): 16 s on 16 vCPUs (Intel Xeon).", "Our DFT code, r²SCAN single point with band energies, 2 runs (20 atoms): 23 s (60 k-points, bands at 4 k-points) and 28 s (36 k-points, bands at 10 k-points) on 4 vCPUs (Intel Xeon).", "Our DFT code, HSE06 single point (20 atoms, 24 k-points): 51 s on 16 vCPUs (Intel Xeon).", "Our DFT code, r²SCAN DFPT Γ-point phonons, permittivity and Born charges with their ground state (20 atoms, 36 k-points, further k-points of its own for the field's response): 45 s on 16 vCPUs (Intel Xeon).", "pydefect, finite-size charge corrections, 18 runs: 1 to 4 s each on 4 vCPUs (AMD EPYC), summing to 43 s.", "Its runs, timed or not, include those on the perfect crystal, and the semilocal search for the defect's structures."]}}